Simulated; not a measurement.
{"step": "SiCl3OCH3* → CH3O* + SiCl3*", "face": "TaSi₂(10-12)", "about": "Part of a network of reactions for the thermal atomic layer deposition of TaSi2 on itself. The slab was cut from the crystal at rev-vdW-DF2's lattice (a = 4.800, c = 6.586 Å), and is 7.6 Å thick, with its lowest 52% of atoms held and Si outermost. In rev-vdW-DF2 it had the lowest surface energy of 24 endings of 6 low-index faces that aren't polar, each in its smallest cell, at chemical potentials midway between those of the film's equilibria with its two neighbouring solids. In rev-vdW-DF2's tests of this slab with Cl, CO and an adatom, a finer k-mesh than the energies' moved an energy of adsorption by up to 0.009 eV (0.6%), a wider cell (where the site was the same) by 0.01 eV (0.7%), and more held layers by 0.06 eV (3.8%), where the percentages are of those energies' mean size.", "method": "Plane-wave PAW DFT in our DFT code. rev-vdW-DF2 made the structures and vibrations, from starts that learned potentials proposed, and r²SCAN+rVV10, optB88-vdW and RPBE are single points on those structures. optB88-vdW is close kin to rev-vdW-DF2, so their agreement shows little, and RPBE has no dispersion, so it binds large fragments too weakly. A star marks what is adsorbed. Each fragment is alone in its cell on a clean face, where a film that grows is crowded and rough. Energies are electronic, with no zero-point energy unless they say so. The slab is Ta27Si60, with its lowest 45 atoms held, in a cell of 1.53 nm² by 27.5 Å, with a dipole correction. Its k-mesh is 2×2 shifted for structures and 3×3 shifted for energies, which are extrapolated from a Gaussian smearing of 0.2 eV. Each energy had a search for lower electronic states. rev-vdW-DF2's also tested for a magnet, and the other methods have spin only where it found one. Wavenumbers are with the slab held still, so by the reduced mass the stretch of a bond to one of its atoms is too low, by up to about half where that atom is much the lighter. Reactants and products are each at their lowest found, and apart, from runs that aren't among those timed here. For a metal complex that any cycle doses, a whole silane, H2, O2, O3 and N2O, that is only among the forms in which it lands from the gas. Free molecules and solids were relaxed in rev-vdW-DF2 too, in cells and meshes of their own, and each method has one cutoff for them and the slab. Atoms count as bonded within 1.22 times the sum of their covalent radii plus 0.1 Å, and hollows of different stacking aren't told apart.", "search": "The learned potential PET-MAD began 18 scans and 40 guesses with the bonds half made, and refined the lowest, which it also tried at 24 other places. Another learned potential climbed from 32 copies of the lowest tops. DFT tried 1 of the lowest paths, and a lower one may exist. Moves between sites and conformers are taken to be faster than the step. One calculator jumped between all these structures, which is the likely cause of any warning on its trajectory's energy.", "known_errors": ["Against 15 barriers of small molecules on Ru, Rh, Ir and NiAl, derived from measurements (three are those of functionals that match molecular beams, one of them RPBE), the mean absolute error was 0.41 eV (46% of the mean size) in rev-vdW-DF2, 0.50 (55%) in r²SCAN+rVV10, 0.35 (39%) in optB88-vdW and 0.16 (18%) in RPBE. On average rev-vdW-DF2 put the 7 from the gas 0.56 eV (77%) too low, the 5 splittings on the surface 0.29 eV (31%) too low and the 3 recombinations 0.28 eV (22%) too high. In rev-vdW-DF2, 29 differences between them of over 0.2 eV (0.87 on average) were 58% off, and 86% had the right sign. So rev-vdW-DF2 missed our pass mark (0.2 eV and 25%, with differences under 50% off and 85% right in sign). RPBE met it. Trends between faces are barely tested. No measured case had a halogen, a precursor or a large ligand, or was on Mo or a silicide.", "A random 162 steps were searched again on PET-MAD alone, about three times as hard and from another seed. In rev-vdW-DF2 its top was over 0.1 eV lower (about 14% of a typical barrier) in 24, and that much higher in 11. Only 10 of the lower ones were converged saddles that lead to the products, and those were at most 0.5 eV lower.", "As a test of the program alone, VASP made r²SCAN+rVV10 single points on the same structures for 1099 steps of smaller fragments without spin. Its barriers differed from our DFT code's by a mean 0.004 eV (0.6% of their mean size), and by at most 0.03."], "outcome": "The top is a saddle that was converged on DFT's forces, with a negative curvature along its mode. DFT relaxations from its two sides gave the structures before and after it. Those could stop at 0.05 eV/Å, so either may be a shelf and no true minimum. It's the highest point of a path of several stages, not all of which DFT followed. The reactants are still whole on both sides of this saddle, so it only changes how they're bound. A further search went on from there towards the products, and its top lies 0.22 eV lower in rev-vdW-DF2.", "top_above_the_reactants_eV": {"rev-vdW-DF2": 0.42, "r²SCAN+rVV10": 0.46, "optB88-vdW": 0.47, "RPBE": 0.83, "range": "0.41 eV, 75% of their mean size (0.05 eV without RPBE)"}, "top_above_the_free_molecule_eV": {"rev-vdW-DF2": -0.09, "r²SCAN+rVV10": -0.06, "optB88-vdW": -0.17, "RPBE": 1.09, "range": "1.26 eV, 357% of their mean size (0.11 eV without RPBE)", "signs": "differ, but only by RPBE's"}, "reaction_energy_eV": {"rev-vdW-DF2": -0.78, "r²SCAN+rVV10": -0.78, "optB88-vdW": -0.69, "RPBE": -0.32, "range": "0.46 eV, 72% of their mean size (0.09 eV without RPBE)", "signs": "agree"}, "rates": {"about": "By transition-state theory, at kT/h over the highest in free energy of the top and the two sides, with no tunnelling, diffusion or count of equivalent paths. Where two fragments meet, a constant is per site, and is to be multiplied by both coverages. The adsorbate's atoms vibrate harmonically on a rigid slab, with imaginary modes and those under 50 cm⁻¹ raised to that, which understates the entropy of what is loosely bound.", "°C": [200, 300, 400], "forward": {"rev-vdW-DF2_zero_point_change_to_the_top_eV": -0.01, "rev-vdW-DF2_prefactor_over_the_top_at_300_°C_per_s": "8.8e+10", "log10_rate_constant_per_s": {"rev-vdW-DF2": [6.6, 7.4, 7.9], "r²SCAN+rVV10": [6.2, 7.0, 7.6], "optB88-vdW": [6.1, 6.9, 7.5], "RPBE": [2.2, 3.7, 4.8], "range": [4.4, 3.7, 3.1], "range_without_RPBE": [0.5, 0.5, 0.4]}}, "backward": {"rev-vdW-DF2_zero_point_change_to_the_top_eV": 0.01, "rev-vdW-DF2_prefactor_over_the_top_at_300_°C_per_s": "3.8e+11", "log10_rate_constant_per_s": {"rev-vdW-DF2": [-1.4, 0.9, 2.4], "r²SCAN+rVV10": [-1.8, 0.5, 2.2], "optB88-vdW": [-1.0, 1.2, 2.7], "RPBE": [-0.9, 1.3, 2.8], "range": [0.9, 0.8, 0.6], "range_without_RPBE": [0.8, 0.7, 0.5]}}, "from_the_gas": {"about": "Of an ideal gas that is trapped at every collision, and then either leaves or takes this step, on 15 sites a nm².", "collisions_per_site_and_s_at_10_Pa": [6300.0, 5700.0, 5300.0], "log10_chance_per_collision": {"rev-vdW-DF2": [-5.5, -5.5, -5.5], "r²SCAN+rVV10": [-5.8, -5.8, -5.7], "optB88-vdW": [-4.7, -4.9, -4.9], "RPBE": [-18.1, -15.9, -14.3], "range": [13.4, 11.0, 9.4], "range_without_RPBE": [1.1, 0.9, 0.8]}}}, "in_rev-vdW-DF2": {"apart": {"SiCl3OCH3*": "no bond to the slab", "CH3O*": "O to 1 Si and 1 Ta", "SiCl3*": "Si to 1 Ta"}, "along_the_path": {"before": {"eV_against_the_top_on_the_structures_mesh": -0.33, "parting_O5–Si6_Å": 1.62, "bonded": "no bond to the slab"}, "top": {"eV_against_the_top_on_the_structures_mesh": 0.0, "parting_O5–Si6_Å": 1.76, "bonded": "O to 1 Ta; Si to 1 Si"}, "after": {"eV_against_the_top_on_the_structures_mesh": -0.23, "parting_O5–Si6_Å": 1.9, "bonded": "O to 1 Ta; Si to 1 Si"}}, "at_the_top": {"bonds_to_the_slab_Å": {"O5–Ta(s)": [2.3], "Si6–Si(s)": [2.52]}, "own_bonds_Å": {"C1–H2": 1.1, "C1–H3": 1.1, "C1–H4": 1.1, "C1–O5": 1.47, "O5–Si6": 1.76, "Si6–Cl7": 2.12, "Si6–Cl8": 2.1, "Si6–Cl9": 2.16}, "bader_charge_e": -0.41, "bader_charges_e": {"C1": 0.4, "H2": 0.02, "H3": 0.05, "H4": 0.05, "O5": -1.32, "Si6": 2.54, "Cl7": -0.72, "Cl8": -0.73, "Cl9": -0.7}, "work_function_eV": {"clean": 4.94, "with_it": 5.32}, "d_band_centre_of_the_bonded_atoms_when_clean_eV": 0.62, "largest_move_of_a_slab_atom_Å": 0.13, "wavenumbers_cm-1": "31i 24 46 80 100 111 121 142 172 211 239 264 281 309 425 481 498 574 900 1111 1133 1402 1420 1422 2950 3036 3055", "structure_Å": "C1 0.00 0.00 2.42; H2 -0.68 0.48 1.71; H3 -0.56 -0.70 3.06; H4 0.51 0.76 3.03; O5 0.99 -0.74 1.63; Si6 2.01 -1.99 2.35; Cl7 1.99 -1.13 4.29; Cl8 0.82 -3.68 2.70; Cl9 4.12 -2.42 2.52; Ta(s) 0.69 -0.71 -0.65; Si(s) 2.36 -2.67 -0.04"}}, "notes": ["SiCl3OCH3* is taken as it lands from the gas, with no full bond from its Si to the slab. A form with one may be much lower, and may be the one in which it lands on another face.", "In RPBE the reactant lies above the free molecule at this structure, so that method's rates here mean little."], "run_times": ["a search for a fragment's poses with the learned potential PET-MAD (96 atoms): 584 s on 16 vCPUs (AMD EPYC).", "a search for a step's saddles with the learned potential PET-MAD, 2 runs (96 atoms): 758 to 4,168 s each on 16 vCPUs (Intel Xeon).", "rev-vdW-DF2 search for a saddle and its ends in our DFT code, with the learned potential PET-MAD choosing the steps, 2 runs (96 atoms): 654 to 1,510 s each on 16 vCPUs (AMD EPYC).", "rev-vdW-DF2 relaxation of a slab in our DFT code (87 atoms): 36 s on 16 vCPUs (AMD EPYC).", "rev-vdW-DF2 single point on a slab in our DFT code, with a search for lower electronic states, 3 runs (87 to 96 atoms): 43 to 578 s each on 16 vCPUs (AMD EPYC).", "r²SCAN+rVV10 single point on a slab in our DFT code, with a search for lower electronic states, 2 runs (87 to 96 atoms): 248 to 309 s each on 16 vCPUs (AMD EPYC).", "optB88-vdW single point on a slab in our DFT code, with a search for lower electronic states, 2 runs (87 to 96 atoms): 106 to 125 s each on 16 vCPUs (AMD EPYC, Intel Xeon).", "RPBE single point on a slab in our DFT code, with a search for lower electronic states, 2 runs (87 to 96 atoms): 67 to 242 s each on 16 vCPUs (AMD EPYC, Intel Xeon).", "searches for saddles and their ends with a learned potential, and not DFT (96 atoms): 24 s on one shared H100.", "rev-vdW-DF2 force constants of an adsorbate by finite differences in our DFT code, 2 runs (96 atoms): 596 to 958 s each on 16 vCPUs (AMD EPYC)."]}